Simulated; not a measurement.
{"formula": "RbCaPuBr6", "space_group": "P-31c", "property": "magnetic ordering temperature, exchange couplings and magnons", "method": {"name": "r²SCAN+U (U = 1 eV on Pu) fit to collinear orders' energies, with a classical Monte Carlo", "program": "The DFT code and UppASD 6.0.2", "known_error": "Our tests had too few crystals with such spins to give its error."}, "notes": ["These values belong to the calculated collinear order, which may well not be the real one, and another order would have others.", "The couplings are from the energies of collinear orders, with the relaxed crystal held. 9 runs were made, in cells of up to 36 atoms. The k-meshes have 9 to 18 points. The order's distortion, which is averaged out of the structure, is left out of these runs too. It lowers the calculated order, so the model can understate that order's stability and its ordering temperature.", "The remaining notes are on the crystal's structure and ground state.", "With spin–orbit coupling a gap in r²SCAN+U is usually too narrow, so it needn't be nearer the real one than the gap without.", "r²SCAN+U can choose the wrong magnetic order, or give one to a crystal that really has none."], "caution": "Some of these results are doubtful; see the notes after them.", "structure": {"cell": {"a": 7.54, "c": 14.703}, "sites": [["Rb", "2b", 0, 0, 0], ["Ca", "2c", "1/3", "2/3", 0.25], ["Pu", "2d", "2/3", "1/3", 0.25], ["Br", "12i", 0.0007, 0.3711, 0.6383]], "relaxed_in": "r²SCAN+U (U = 1 eV on Pu)", "starting_structure": "a calculated one from the Alexandria database"}, "values": {"curie_temperature_K": null}, "ground_state": {"method": "r²SCAN+U", "program": "dft", "energy_above_hull_meV_per_atom": 7, "magnetic_order": "ferromagnetic", "kind_of_order_is_decided_in_this_method": false}, "notes_on_the_results": {"notes": ["The fit is too poor for any of the figures below to be given as a value. Such a misfit comes from couplings of more than two spins, from orbitals that are filled differently in different orders, or from longer couplings than could be fitted.", "They are fitted to E = −Σ J e·e over pairs of unit vectors, so a positive J favours parallel spins. There are 2 couplings, out to 8.5 Å, which take in those of longer bonds. Of the couplings, 1 is too small to tell from none, and taken as none. The fit misses the energies by 0.00 meV per spin, where those energies span 0.02 meV per spin. The spins are Pu 5.0 μB, by the orders' net moments. Spin–orbit coupling is left out, and the functional describes the f moments of Pu badly, so what follows may be far from the truth.", "No coupling reaches 0.01 meV, so its spins are as good as free, and there are no values.", "The remaining notes are on the crystal's structure and ground state.", "The ground state's moments on plutonium are the spins alone, without the orbital moments that spin–orbit coupling brings. The real moments on plutonium, and their order, may be quite different, or they may vanish.", "The magnetic order is undecided, since the lowest states are too close to rank with confidence. The spins lie 7.5 Å or more apart and hardly couple, so they would be paramagnetic at all but the lowest temperatures.", "An order of the f orbitals strains the crystal by up to 0.2% and shifts atoms by up to 0.03 Å, which is averaged out in the structure that is given."]}, "run_times": {"this_property": ["r²SCAN+U single point, 2 runs (18 atoms, 18 k-points, spin-polarised): 2.3 to 3.1 min each on 4 vCPUs (Intel Xeon).", "r²SCAN+U single point, 7 runs (36 atoms, spin-polarised): from 60 s (9 k-points) to 3.1 min (12 k-points) on 16 vCPUs (Intel Xeon), summing to 13 min.", "Together these used 3.9 vCPU-hours."]}}